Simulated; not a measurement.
{"material": "amorphous SiO₂/largely crystalline HfO₂ with an oxide layer of 75% Ac and 25% Mg", "family": "dipole layers between amorphous silica and largely crystalline hafnia", "design": {"dopant": "Mg", "codopant": "Ac", "share": 75}, "added_cations_1e14_per_cm2": {"Ac": 5.44, "Mg": 1.81}, "method": "Learned potentials made this structure. NEP89 quenched the two films, and PET-MAD relaxed them, and then, with every mass set to 25 u, melted the middle of the stack at 5000 K, held it at 3200 K for 4.5 ps, cooled it to 1400 K in 9 ps and then to 100 K, and relaxed it. r²SCAN at 500 eV (PAW, Γ point, dipole correction) then relaxed it for up to 12 steps, towards 0.12 eV/Å. Atoms tagged 0 stayed where the potentials put them, and those tagged 2 moved as one body. The undoped stacks' and crystalline oxides' values were calculated beforehand in the DFT code, with the same PAW files. A threshold shift is the vacuum step of a blank, which is the same stack with a layer of HfO₂, less this stack's.", "check_against_measurements": "This method missed its check: for six elements, differences between mean shifts were 0.32 V off, where 0.25 was allowed and predicting no change gives 0.44. That supports a large change's direction, and not its size. The other quantities are unchecked. No measured shift was compared for Ac.", "limits": "There is no silicon channel, gate metal or fixed charge, and the layer was put at the interface by hand. The potentials have no explicit long-range electrostatics. PET-MAD's energies favour large dipoles more than r²SCAN's do, so it probably exaggerates differences between layers. The slab's free faces can set its gap. The melt's height is fixed by an assumed volume for each oxide, which the added thickness mostly repeats.", "note": "This is one small glass. Its step scatters from glass to glass by 0.6 to 1.2 V, depending on the layer, so only the mean of many is a prediction. A state's shares are as the DFT code divides it among the atoms, and another division would give other shares.", "zero_of_the_shifts": "The blank only adds HfO₂ to HfO₂, which should shift nothing, yet its vacuum step lies 0.26 ± 0.05 V from that of the stack with no layer, for an unknown cause. So the zero of these shifts is unsure by about that much, and those from the blank were mostly more negative than the measured ones.", "threshold_shift_of_all_cells_V": {"mean": -0.437, "standard_error": 0.076, "cells": 127, "mean_from_the_stack_with_no_layer": -0.168}, "r2SCAN": {"vacuum_step_hafnia_less_silica_eV": -0.632, "slab_gap_eV": 4.219, "highest_filled_state_shares": {"Si": 0.0, "O": 0.94, "Hf": 0.03, "Ac": 0.02, "Mg": 0.0}, "lowest_empty_state_shares": {"Si": 0.22, "O": 0.67, "Hf": 0.04, "Ac": 0.06, "Mg": 0.01}, "threshold_shift_V": -1.301, "largest_force_left_eV_per_angstrom": 0.254, "dopants": {"Ac": {"effective_coordination_number": 6.38, "oxygen_bond_angstrom": 2.59, "share_of_its_oxygens_on_Si": 0.43, "share_of_its_oxygens_on_Hf": 0.71}, "Mg": {"effective_coordination_number": 4.95, "oxygen_bond_angstrom": 2.06, "share_of_its_oxygens_on_Si": 0.12, "share_of_its_oxygens_on_Hf": 1.0}}, "Si_O_Si_bridges": 43, "oxygens_on_one_Si": 10, "O_O_bonds": 0}, "structure_from_the_learned_potentials": {"cell_angstrom": [10.5, 10.5, 29.0], "elements": "Si O O O O Si Si O O O Si O Si O O Si Si O Si Si O O O O O O O Si O O Si O O O O O O O Si O Si Si O O Si O Si O O O O Si O O O O Si O O O Si O O Si O O Si O O Si Si Si O Hf Hf O O O O O O O O Hf O Hf O O O O O Hf O Hf O Hf O O O O O Hf Hf O O Hf Hf O O O O O Hf Hf O O O O Hf Hf O O O O Hf Hf O O O O Hf Hf O O Hf Hf O Hf Hf O O O Hf O O O Ac O Ac Mg O Ac O Mg Ac O O Ac O O O Ac O", "tags": "0000010110110111001010101011001011000011011001010110110111100001101001002212221211111122212121211221211122121112221111221221121112222221122122111111111111111111111", "positions_angstrom": [[2.89, 8.423, 5.597], [7.888, 6.806, 5.945], [8.286, 2.009, 6.923], [9.665, 8.575, 5.449], [4.387, 8.602, 5.021], [0.187, 1.303, 9.989], [6.776, 9.222, 8.478], [4.185, 2.469, 9.938], [7.822, 0.888, 16.08], [8.072, 8.752, 7.614], [4.31, 9.39, 12.958], [2.3, 3.937, 10.863], [1.938, 3.24, 6.664], [7.816, 10.129, 11.778], [8.385, 3.426, 12.782], [7.639, 4.875, 8.959], [1.843, 8.073, 8.138], [3.144, 2.26, 6.184], [9.443, 10.193, 12.205], [1.388, 6.0, 6.139], [6.364, 1.938, 10.86], [4.971, 0.527, 5.432], [6.593, 0.227, 9.239], [1.742, 9.541, 5.24], [8.23, 4.4, 10.377], [8.966, 5.626, 8.133], [9.839, 8.779, 12.821], [9.265, 3.766, 11.476], [0.643, 9.047, 7.597], [0.4, 2.81, 6.36], [3.099, 3.818, 14.625], [2.182, 4.626, 5.901], [6.38, 6.503, 11.768], [10.455, 4.778, 11.926], [7.006, 9.18, 5.186], [5.868, 2.868, 5.876], [1.496, 6.551, 7.67], [10.315, 5.756, 5.841], [2.947, 7.418, 10.886], [6.432, 8.298, 9.746], [8.16, 8.385, 6.02], [6.511, 0.615, 11.871], [9.937, 2.522, 10.731], [10.125, 0.452, 5.969], [8.85, 5.644, 6.51], [1.787, 1.52, 10.028], [0.329, 9.528, 6.059], [2.112, 8.183, 9.719], [4.987, 1.571, 7.935], [3.286, 10.082, 14.003], [1.984, 6.365, 11.629], [9.874, 1.693, 6.941], [3.434, 8.372, 12.072], [4.252, 6.744, 10.208], [2.157, 7.042, 5.161], [5.064, 10.365, 11.82], [5.875, 6.884, 10.306], [2.165, 3.43, 15.893], [9.577, 0.794, 13.405], [5.635, 9.435, 7.351], [4.702, 1.822, 6.343], [6.578, 3.609, 8.237], [3.113, 8.473, 7.214], [1.582, 4.853, 11.978], [10.262, 10.498, 10.824], [1.97, 3.516, 8.249], [2.615, 2.872, 9.676], [10.328, 1.296, 8.426], [8.047, 4.34, 6.046], [5.56, 1.58, 9.425], [7.188, 3.207, 6.768], [5.518, 9.542, 5.738], [3.473, 2.198, 22.151], [10.472, 0.728, 23.544], [1.824, 7.389, 18.537], [6.968, 2.197, 22.155], [5.217, 4.685, 23.921], [5.223, 7.126, 23.972], [7.087, 1.386, 18.82], [5.224, 9.934, 23.917], [9.753, 0.853, 18.487], [6.883, 6.476, 19.297], [8.791, 3.831, 20.136], [3.432, 9.96, 19.805], [1.738, 8.771, 20.316], [0.177, 4.605, 19.728], [10.469, 4.726, 21.964], [10.467, 7.449, 22.158], [10.478, 9.977, 21.96], [1.886, 0.73, 19.279], [1.725, 9.932, 23.915], [7.009, 4.677, 19.796], [3.47, 4.726, 21.965], [3.31, 4.751, 19.873], [10.47, 2.2, 22.158], [5.159, 2.292, 18.65], [5.688, 6.655, 16.719], [3.47, 7.447, 22.161], [8.718, 4.685, 23.919], [3.429, 3.396, 18.408], [6.975, 7.445, 22.152], [1.921, 2.021, 17.597], [8.312, 2.035, 14.44], [4.95, 0.83, 19.983], [1.724, 1.873, 23.967], [3.473, 0.727, 23.542], [6.635, 5.015, 16.123], [8.716, 7.13, 23.979], [5.195, 8.765, 20.328], [7.041, 5.638, 14.264], [9.358, 8.03, 15.491], [3.476, 9.972, 21.96], [6.971, 5.979, 23.548], [8.719, 3.315, 22.446], [1.711, 6.001, 20.08], [4.074, 1.273, 17.324], [8.393, 5.486, 16.752], [6.628, 1.313, 13.324], [6.969, 0.73, 23.546], [8.72, 8.565, 22.443], [6.611, 3.719, 17.952], [1.718, 4.682, 23.92], [8.724, 9.938, 23.912], [5.222, 3.746, 20.273], [8.567, 2.018, 17.549], [1.72, 8.563, 22.443], [9.349, 2.974, 15.832], [3.408, 8.747, 18.244], [1.363, 0.697, 16.314], [5.218, 1.878, 23.974], [5.22, 3.317, 22.446], [5.223, 8.563, 22.445], [1.714, 7.124, 23.973], [6.971, 9.975, 21.963], [10.466, 5.978, 23.549], [6.774, 10.095, 19.803], [10.489, 6.084, 18.334], [1.721, 3.315, 22.444], [3.468, 5.977, 23.551], [1.732, 3.485, 20.367], [8.718, 1.878, 23.973], [6.972, 4.723, 21.964], [0.103, 10.04, 19.701], [0.352, 3.377, 18.052], [8.703, 9.208, 20.144], [5.563, 8.926, 13.885], [5.906, 4.108, 12.873], [6.435, 5.883, 9.164], [5.041, 0.789, 15.242], [5.275, 7.609, 18.532], [6.585, 9.145, 18.123], [8.525, 7.753, 17.74], [3.978, 2.661, 13.935], [3.781, 6.29, 16.461], [7.7, 7.793, 13.651], [3.718, 6.188, 18.528], [1.915, 6.987, 16.473], [0.139, 5.029, 16.069], [4.164, 4.993, 15.027], [2.017, 4.474, 13.506], [0.329, 8.8, 18.14], [0.92, 9.246, 15.211], [6.586, 3.157, 15.091]]}, "structure_after_r2SCAN": {"cell_angstrom": [10.5, 10.5, 29.0], "elements": "Si O O O O Si Si O O O Si O Si O O Si Si O Si Si O O O O O O O Si O O Si O O O O O O O Si O Si Si O O Si O Si O O O O Si O O O O Si O O O Si O O Si O O Si O O Si Si Si O Hf Hf O O O O O O O O Hf O Hf O O O O O Hf O Hf O Hf O O O O O Hf Hf O O Hf Hf O O O O O Hf Hf O O O O Hf Hf O O O O Hf Hf O O O O Hf Hf O O Hf Hf O Hf Hf O O O Hf O O O Ac O Ac Mg O Ac O Mg Ac O O Ac O O O Ac O", "tags": "0000010110110111001010101011001011000011011001010110110111100001101001002212221211111122212121211221211122121112221111221221121112222221122122111111111111111111111", "positions_angstrom": [[2.89, 8.423, 5.597], [7.888, 6.806, 5.945], [8.286, 2.009, 6.923], [9.665, 8.575, 5.449], [4.387, 8.602, 5.021], [0.198, 1.382, 9.976], [6.776, 9.222, 8.478], [4.2, 2.482, 9.931], [8.029, 1.175, 16.037], [8.072, 8.752, 7.614], [4.301, 9.548, 12.894], [2.332, 4.032, 10.789], [1.938, 3.24, 6.664], [7.8, 10.227, 11.773], [8.365, 3.456, 12.648], [7.601, 4.91, 8.922], [1.843, 8.073, 8.138], [3.144, 2.26, 6.184], [9.431, 10.313, 12.172], [1.388, 6.0, 6.139], [6.416, 1.992, 10.808], [4.971, 0.527, 5.432], [6.601, 0.227, 9.214], [1.742, 9.541, 5.24], [8.186, 4.522, 10.352], [8.966, 5.626, 8.133], [9.864, 8.909, 12.774], [9.257, 3.854, 11.396], [0.643, 9.047, 7.597], [0.4, 2.81, 6.36], [3.086, 4.047, 14.596], [2.182, 4.626, 5.901], [6.242, 6.427, 11.654], [10.461, 4.86, 11.848], [7.006, 9.18, 5.186], [5.868, 2.868, 5.876], [1.496, 6.551, 7.67], [10.315, 5.756, 5.841], [2.946, 7.538, 10.827], [6.442, 8.304, 9.748], [8.16, 8.385, 6.02], [6.498, 0.71, 11.874], [9.952, 2.661, 10.595], [10.125, 0.452, 5.969], [8.85, 5.644, 6.51], [1.8, 1.563, 10.046], [0.329, 9.528, 6.059], [2.094, 8.326, 9.692], [4.987, 1.571, 7.935], [3.275, 10.233, 13.932], [1.929, 6.49, 11.485], [9.874, 1.693, 6.941], [3.492, 8.448, 12.02], [4.186, 6.842, 10.047], [2.157, 7.042, 5.161], [5.043, 10.491, 11.714], [5.804, 6.878, 10.196], [1.999, 3.898, 15.772], [9.61, 0.923, 13.341], [5.635, 9.435, 7.351], [4.702, 1.822, 6.343], [6.578, 3.609, 8.237], [3.113, 8.473, 7.214], [1.591, 4.971, 11.868], [10.233, 10.594, 10.791], [1.97, 3.516, 8.249], [2.637, 2.9, 9.676], [10.328, 1.296, 8.426], [8.047, 4.34, 6.046], [5.558, 1.558, 9.431], [7.188, 3.207, 6.768], [5.518, 9.542, 5.738], [3.311, 2.775, 21.744], [10.31, 1.305, 23.137], [1.688, 7.89, 18.157], [6.806, 2.774, 21.748], [5.055, 5.262, 23.514], [5.061, 7.703, 23.565], [6.903, 1.951, 18.423], [5.062, 10.512, 23.51], [9.617, 1.477, 18.409], [6.651, 7.06, 19.065], [8.602, 4.334, 19.78], [3.319, 10.551, 19.316], [1.646, 9.276, 19.899], [-0.02, 5.143, 19.353], [10.307, 5.303, 21.557], [10.305, 8.026, 21.752], [10.316, 10.554, 21.553], [1.672, 1.238, 19.057], [1.563, 10.509, 23.508], [6.845, 5.216, 19.323], [3.308, 5.303, 21.558], [3.152, 5.274, 19.484], [10.308, 2.777, 21.751], [4.919, 2.767, 18.455], [5.691, 7.105, 16.35], [3.308, 8.024, 21.754], [8.556, 5.262, 23.512], [3.223, 3.845, 18.104], [6.813, 8.022, 21.746], [1.66, 2.498, 17.369], [8.329, 2.189, 14.37], [4.884, 1.341, 19.833], [1.562, 2.45, 23.56], [3.311, 1.304, 23.135], [6.467, 5.295, 15.918], [8.554, 7.707, 23.572], [5.036, 9.309, 19.918], [7.254, 5.678, 14.137], [9.271, 7.841, 15.269], [3.314, 10.549, 21.553], [6.809, 6.556, 23.141], [8.557, 3.892, 22.039], [1.572, 6.525, 19.688], [3.799, 1.481, 17.364], [8.114, 5.539, 17.058], [6.575, 1.427, 13.313], [6.807, 1.307, 23.14], [8.558, 9.142, 22.036], [6.049, 4.248, 17.669], [1.556, 5.259, 23.513], [8.562, 10.515, 23.505], [5.048, 4.306, 19.949], [8.568, 2.656, 17.359], [1.558, 9.14, 22.036], [9.302, 3.405, 15.526], [3.28, 9.243, 17.811], [1.142, 1.172, 16.099], [5.056, 2.455, 23.567], [5.058, 3.894, 22.039], [5.061, 9.14, 22.038], [1.552, 7.701, 23.566], [6.809, 10.552, 21.556], [10.304, 6.555, 23.142], [6.634, 10.64, 19.4], [10.366, 6.642, 17.97], [1.559, 3.892, 22.037], [3.306, 6.554, 23.144], [1.54, 4.035, 19.974], [8.556, 2.455, 23.566], [6.81, 5.3, 21.558], [-0.031, 10.507, 19.343], [0.047, 3.847, 17.759], [8.526, 9.671, 19.755], [5.576, 9.11, 13.797], [5.87, 4.061, 12.815], [6.386, 5.929, 9.016], [5.086, 0.83, 15.386], [5.106, 8.138, 18.194], [6.348, 9.727, 17.686], [8.302, 8.136, 17.465], [3.926, 2.781, 14.074], [3.731, 6.739, 16.112], [7.648, 7.831, 13.364], [3.606, 6.689, 18.14], [1.85, 7.441, 16.097], [-0.126, 5.583, 15.728], [4.242, 5.188, 14.953], [2.141, 4.693, 13.355], [0.171, 9.312, 17.72], [0.825, 9.611, 15.037], [6.561, 3.292, 15.048]]}, "run_times": ["melt and quench of 2 cells with the learned potential PET-MAD, 64 runs (163 atoms): 2,132 to 4,833 s each on 4 vCPUs (AMD EPYC, Intel Xeon).", "r²SCAN relaxation, 127 runs (163 atoms): 269 to 2,180 s each on 16 vCPUs (AMD EPYC, Intel Xeon).", "HSE06 single point, 4 runs (163 atoms): 701 to 1,604 s each on 16 vCPUs (AMD EPYC, Intel Xeon)."]}